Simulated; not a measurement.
{"formula": "InS", "space_group": "P6_3/mmc", "property": "band gap under pressure", "method": {"name": "r²SCAN+rVV10, from cells of slightly less and more volume with the shape and atoms relaxed, at 0 K", "program": "dft", "known_error": "In our tests of r²SCAN on nine mostly stiff crystals without moments, the gap's dE/d ln V was on average 1.0 eV from the measured one and its dE/dP 7 meV per GPa, though a soft crystal's error per GPa can be many times that."}, "notes": ["Its molecules, chains or layers are only weakly bound to one another, so the modulus, and any slope per GPa, is rough.", "The remaining notes are on the crystal's structure and ground state.", "The gap in r²SCAN+rVV10 is typically 20 to 30% too narrow, by our tests."], "caution": "Some of these results are doubtful; see the notes after them.", "values": {"gap_slope_with_pressure_meV_per_GPa": -11.5, "gap_slope_with_log_volume_eV": 0.33, "least_direct_gap_slope_with_log_volume_eV": 0.33, "hydrostatic_bulk_modulus_GPa": 28.8}, "structure": {"cell": {"a": 3.869, "c": 16.309}, "sites": [["In", "4f", "1/3", "2/3", 0.1645], ["S", "4f", "1/3", "2/3", 0.5928]], "relaxed_in": "r²SCAN+rVV10", "starting_structure": "a guess, made by putting other elements into another crystal's structure, and relaxing or resizing it with learned potentials"}, "ground_state": {"method": "r²SCAN+rVV10", "program": "dft", "energy_above_hull_meV_per_atom": 13, "band_gap_eV": 1.25, "magnetic_order": "none"}, "notes_on_the_results": {"notes": ["With 2% less and more volume (steps of 0.02 in ln V), and the shape and atoms relaxed, the pressure changes by +0.64 and −0.51 GPa, which is a bulk modulus of 28.8 GPa. Each 1% of volume changes a by 0.18% and c by 0.64%.", "The r²SCAN+rVV10 gap changes by −5 meV when squeezed and by +9 meV when stretched, so dE/d ln V is 0.33 eV and dE/dP is −11.5 meV per GPa. The two sides differ, so that slope is rough.", "The gap stays direct, so the least direct gap has nearly the same slope.", "A slope of under 1 eV in the volume is within the method's error, so even its sign is unsure.", "The remaining notes are on the crystal's structure and ground state.", "The crystal lies 13 meV per atom above another structure of this formula, a measured one (COD 1540925) in space group Pnnm."]}, "run_times": {"this_property": ["r²SCAN+rVV10 relaxation in a fixed cell, 7 runs (8 atoms, 300 k-points): from 4 s (2 steps) to 10 s (4 steps) on 16 vCPUs, summing to 44 s.", "r²SCAN+rVV10 single point with band energies, 3 runs (8 atoms, 72 k-points, bands at 24 k-points): 9 to 10 s each on 4 vCPUs (Intel Xeon), summing to 29 s.", "Together these used 14 vCPU-minutes."]}}